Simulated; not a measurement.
{"formula": "In", "space_group": "I4/mmm", "property": "sound speeds, the Debye temperature, and rough estimates of the thermal conductivity", "method": {"name": "Christoffel's equation for sound, starting from the crystal as relaxed in SCAN", "program": "VASP 6.6.1", "run_in": "SCAN", "by_quantity": ["Debye temperature, longitudinal speed of sound, transverse speed of sound: SCAN, from the elastic constants"], "in_general": "The elastic constants, from strained cells in the ground state's own method, give the speeds and the Debye temperature. Cahill's model gives the conductivity of a glass, and Slack's formula a rough one for the crystal, with no scattering calculated and the anharmonicity guessed from Poisson's ratio. In our test on 51 measured crystals, with r²SCAN's elastic constants, Slack's was typically off by a factor of 2.6, either way. The ground state's own program gives the stresses. Our own scripts fit the elastic constants to them, and apply the published formulas."}, "values": {"longitudinal_sound_speed_of_a_polycrystal_in_km/s": 2.55, "shear_sound_speed_of_a_polycrystal_in_km/s": 0.8, "Debye_mean_of_the_sound_speeds_in_km/s": 0.71, "highest_sound_speed_in_any_direction_in_km/s": 3.04, "lowest_sound_speed_in_any_direction_in_km/s": 0.32, "acoustic_impedance_of_a_polycrystal_in_MRayl": 18.6, "Debye_temperature_from_the_elastic_constants_in_K": 72, "least_lattice_thermal_conductivity_at_300_K_by_Cahill's_model_in_W/(m_K)": 0.26, "lattice_thermal_conductivity_at_300_K_by_Slack's_formula_in_W/(m_K)": null}, "structure": {"cell": {"a": 3.157, "c": 5.231}, "sites": [["In", "2a", 0, 0, 0]], "relaxed_in": "SCAN", "starting_structure": "a measured one from the Crystallography Open Database"}, "notes_on_the_results": {"notes": ["Sound, from the elastic constants by VASP's SCAN: in a polycrystal 2.55 km/s lengthwise and 0.80 in shear, from a bulk modulus of 41.3 GPa, a shear modulus of 4.6 GPa and a density of 7.31 g/cm³. Its acoustic impedance is 18.6 MRayl.", "The three waves' speeds in km/s are 3.04, 1.13 and 0.32 along a; 2.48, 0.32 and 0.32 along c. Over all directions they range from 0.32 to 3.04.", "Debye temperature: 72 K, from a mean speed of 0.71 km/s, which is over the single crystal's directions and weights the slowest waves most.", "Cahill's model gives 0.26 W/(m K) at 300 K for the conductivity that its lattice would have as a glass, which is roughly the least that it could have.", "In SCAN it is a metal, whose electrons carry and scatter heat, so Slack's estimate is left out."]}, "run_times": {"this_calculation": ["The learned potential PET-OMat, finite-difference Hessian to precondition DFT's relaxation, 4 runs (1 atom): 1 s each on 4 vCPUs (Intel Xeon), summing to 4 s.", "VASP, SCAN relaxation in a fixed cell for the elastic constants (1 atom, 26×26×26 k-mesh, 1 step): 3.7 min on 32 vCPUs (AMD EPYC).", "VASP, SCAN relaxation in a fixed cell for the elastic constants, 3 runs (1 atom, 26×26×26 k-mesh, 1 step): 4.0 to 6.2 min each on 16 vCPUs, summing to 15 min.", "Together these used 6.0 vCPU-hours."]}}